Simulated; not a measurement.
{"material": "amorphous Si₇₂Ba₂₃B₅ oxide", "family": "silicate glasses and oxynitrides", "design": {"base": "Si", "second": "Ba", "second_percent": 23, "third": "B", "third_percent": 5, "fourth": null, "fourth_percent": 0, "nitrogen": 0}, "nominal_atomic_percent": {"B": 1.82, "Ba": 8.38, "O": 63.57, "Si": 26.23}, "method": "One cell of this glass, which learned potentials quenched from the melt and DFT then relaxed. One cell's values scatter about the glass's. Springs kept the hot anions from pairing. So fast a quench leaves more disorder than a real glass has, and the composition may really crystallise or unmix. VASP then calculated the cells in r²SCAN+rVV10 at one k-point, without spin. A cell counts as relaxed if no force is over 0.15 eV/Å. A learned potential proposes how the ions follow a strain or a field, and directions in which it slides are pinned. That can leave one cell's modulus a fifth too high. The moduli are Voigt's averages, an upper bound. Neighbours are counted within 1.32 times the cation's usual distance to its three nearest anions, and their means are over the cations. The mean bond length averages each kind of bond's median. The formation energy is from the elements' crystals and molecules, whose runs had their own cutoff and k-meshes, with no correction. The electrons' responses are plain r²SCAN's. The spectrum is of independent electrons on a finer mesh, with the empty bands raised by HSE06's shift. Tauc's line is fitted where α is 30,000 to 200,000 per cm, and no gap is given where it ends well below the cells' lowest transitions. The index is at 633 nm, from ε∞ in a finite field, with that spectrum's dispersion.", "check_against_measurements": {"summary": "Against measurements on dense films and bulk glasses of oxides and oxynitrides, this method's mean error, and its root-mean-square error in a change, were: density 1% low and 5% (45 cases); Young's modulus 18% low and 21% (29 cases); index 1% high and 3% (34 cases); dielectric constant κ 3% low and 37% (76 cases); Tauc gap 13% low and 23% (31 cases, and 1 with no value). Over amorphous materials of all sorts, they were 1% high and 2% for 50 bond lengths, and 1% high and 13% for 53 coordination numbers. No formation energy or thermal conductivity was compared.", "properties": {"density": {"bar": "met", "least_change_taken_as_resolved": "12%"}, "Young's modulus": {"bar": "missed, with an error in a change of 21% (23% among films), against a bar of 11% and 64% for predicting no change", "least_change_taken_as_resolved": "26%"}, "refractive index": {"bar": "missed, with an error in a change of 4.1% among films, against a bar of 3.5% and 19% for predicting no change", "least_change_taken_as_resolved": "7%"}, "dielectric constant κ": {"bar": "missed, with an error in a change of 37% (45% among films), against a bar of 15% and 90% for predicting no change", "least_change_taken_as_resolved": "45%"}, "Tauc gap": {"bar": "missed, with an error in a change of 23%, against a bar of 9% and 39% for predicting no change", "least_change_taken_as_resolved": "26%"}, "mean bond length": {"bar": "missed, with an error in a change of 2.7% among films, against a bar of 2% and 22% for predicting no change", "least_change_taken_as_resolved": "4%"}, "mean coordination number": {"bar": "missed, with an error in a change of 13% (15% among films), against a bar of 10% and 69% for predicting no change", "least_change_taken_as_resolved": "17%"}}}, "atoms_in_the_cell": {"B": 2, "Ba": 8, "O": 63, "Si": 26}, "density_g_per_cm3": 3.054, "youngs_modulus_gpa": 48.575, "mean_coordination": 4.611, "mean_bond_length_angstrom": 2.022, "formation_energy_ev_per_atom": -3.022, "static_dielectric_constant": 6.561, "refractive_index": 1.554, "tauc_gap_ev": 5.93, "bulk_modulus_gpa": 31.643, "shear_modulus_gpa": 19.521, "electronic_dielectric_constant": 2.379, "hse06_gap_between_levels_at_gamma_ev": 5.219, "failures": [], "structure_from_the_learned_potential": {"cubic_cell_side_angstrom": 11.604, "positions_angstrom": {"B": [[2.738, 9.684, 10.723], [3.747, 3.88, 7.195]], "Ba": [[8.745, 1.807, 1.597], [0.663, 6.828, 3.096], [4.923, 1.778, 11.218], [8.739, 8.447, 4.261], [6.244, 4.571, 2.704], [5.8, 0.501, 3.518], [8.345, 5.797, 10.159], [4.705, 8.177, 3.35]], "O": [[4.641, 11.528, 6.151], [3.952, 9.418, 10.23], [9.267, 9.351, 0.958], [6.782, 2.002, 7.177], [10.765, 8.466, 10.527], [7.016, 10.624, 0.401], [11.28, 10.831, 11.547], [5.965, 8.34, 9.48], [1.667, 5.503, 0.716], [7.262, 11.068, 6.819], [8.224, 4.972, 0.963], [1.799, 8.675, 10.873], [8.312, 3.478, 9.522], [2.408, 1.077, 7.189], [10.205, 1.924, 10.512], [0.665, 6.435, 10.029], [4.899, 5.585, 5.046], [0.601, 2.109, 8.782], [9.004, 10.386, 10.222], [7.788, 1.107, 10.669], [1.343, 11.579, 1.841], [8.886, 1.256, 5.778], [10.27, 3.969, 2.215], [7.237, 6.501, 4.788], [10.66, 5.775, 0.364], [2.58, 10.08, 7.136], [4.527, 3.028, 6.496], [5.214, 9.483, 7.539], [6.111, 9.638, 4.969], [3.244, 3.463, 1.485], [7.026, 8.709, 2.278], [5.831, 5.657, 9.464], [6.244, 2.189, 1.51], [10.456, 2.223, 3.997], [2.916, 4.759, 6.576], [6.711, 4.532, 6.606], [0.376, 3.914, 10.611], [3.104, 4.012, 4.023], [2.624, 6.648, 4.599], [5.977, 6.947, 7.14], [6.386, 10.863, 9.56], [6.371, 2.763, 4.608], [3.808, 6.668, 8.839], [0.294, 9.417, 6.013], [3.795, 4.741, 10.963], [8.185, 11.099, 2.67], [2.391, 10.949, 11.132], [1.603, 11.014, 4.329], [0.989, 2.966, 2.737], [0.393, 11.179, 8.012], [3.87, 3.925, 8.587], [1.028, 1.489, 11.333], [4.171, 11.385, 8.768], [10.615, 11.281, 4.736], [4.119, 5.991, 1.739], [9.66, 6.547, 2.705], [3.718, 10.563, 2.734], [11.583, 4.76, 4.434], [11.522, 1.588, 6.328], [11.379, 9.113, 3.494], [8.893, 1.034, 8.356], [3.061, 1.435, 3.21], [0.773, 8.574, 8.431]], "Si": [[5.116, 9.906, 9.143], [6.275, 5.931, 5.89], [5.418, 7.101, 8.641], [0.207, 10.184, 4.55], [2.578, 2.966, 2.924], [0.147, 2.357, 10.295], [3.477, 11.448, 7.314], [0.633, 8.055, 9.944], [3.27, 5.293, 5.053], [10.102, 9.755, 11.255], [7.947, 0.913, 7.04], [11.261, 3.574, 3.49], [1.018, 9.791, 7.394], [3.24, 5.016, 0.883], [7.581, 11.074, 10.572], [10.398, 1.188, 5.233], [4.224, 5.217, 9.489], [0.445, 5.381, 11.248], [9.61, 5.387, 1.652], [5.846, 10.366, 6.335], [8.785, 1.999, 9.664], [7.84, 9.911, 1.65], [1.077, 11.565, 0.273], [6.129, 3.073, 6.143], [2.467, 11.482, 3.026], [0.825, 1.088, 7.559]]}}, "structure_relaxed_by_dft": {"cubic_cell_side_angstrom": 11.583, "positions_angstrom": {"B": [[2.772, 9.701, 10.724], [3.692, 3.848, 7.172]], "Ba": [[8.695, 1.823, 1.589], [0.633, 6.83, 3.105], [4.857, 1.712, 11.137], [8.698, 8.451, 4.25], [6.17, 4.497, 2.71], [5.788, 0.441, 3.466], [8.306, 5.837, 10.196], [4.7, 8.126, 3.342]], "O": [[4.664, 11.497, 6.136], [3.99, 9.412, 10.249], [9.267, 9.35, 0.938], [6.739, 1.972, 7.19], [10.761, 8.477, 10.487], [7.048, 10.686, 0.417], [11.307, 10.82, 11.524], [5.97, 8.296, 9.473], [1.621, 5.47, 0.77], [7.281, 11.041, 6.812], [8.183, 4.926, 0.991], [1.807, 8.714, 10.846], [8.351, 3.538, 9.477], [2.419, 1.076, 7.173], [10.182, 1.934, 10.516], [0.704, 6.442, 10.048], [4.86, 5.57, 5.06], [0.596, 2.086, 8.771], [9.027, 10.452, 10.209], [7.742, 1.174, 10.617], [1.335, 0.001, 1.867], [8.863, 1.297, 5.774], [10.272, 3.957, 2.196], [7.194, 6.48, 4.747], [10.601, 5.761, 0.351], [2.605, 10.05, 7.1], [4.493, 3.004, 6.487], [5.242, 9.453, 7.53], [6.133, 9.6, 4.953], [3.235, 3.44, 1.474], [7.013, 8.702, 2.229], [5.786, 5.607, 9.466], [6.193, 2.162, 1.488], [10.433, 2.202, 3.97], [2.853, 4.72, 6.546], [6.688, 4.49, 6.561], [0.38, 3.921, 10.579], [3.103, 4.014, 3.998], [2.604, 6.654, 4.588], [5.998, 6.903, 7.141], [6.403, 10.831, 9.547], [6.339, 2.687, 4.6], [3.787, 6.657, 8.795], [0.312, 9.364, 5.974], [3.705, 4.742, 10.93], [8.205, 11.07, 2.697], [2.445, 10.967, 11.156], [1.577, 11.048, 4.363], [0.991, 2.926, 2.725], [0.407, 11.143, 7.962], [3.81, 3.904, 8.565], [1.043, 1.514, 11.327], [4.18, 11.358, 8.754], [10.569, 11.245, 4.772], [4.099, 5.973, 1.731], [9.633, 6.533, 2.708], [3.677, 10.509, 2.754], [0.006, 4.723, 4.436], [11.512, 1.601, 6.303], [11.372, 9.142, 3.429], [8.899, 1.063, 8.34], [3.077, 1.428, 3.229], [0.8, 8.544, 8.401]], "Si": [[5.137, 9.873, 9.137], [6.257, 5.901, 5.87], [5.41, 7.06, 8.631], [0.197, 10.174, 4.537], [2.578, 2.949, 2.917], [0.147, 2.362, 10.283], [3.49, 11.425, 7.291], [0.656, 8.055, 9.922], [3.231, 5.286, 5.044], [10.111, 9.77, 11.223], [7.939, 0.921, 7.036], [11.249, 3.55, 3.475], [1.04, 9.75, 7.353], [3.204, 4.997, 0.887], [7.589, 11.115, 10.549], [10.37, 1.19, 5.225], [4.168, 5.196, 9.462], [0.425, 5.376, 11.241], [9.576, 5.365, 1.66], [5.87, 10.335, 6.321], [8.779, 2.047, 9.638], [7.852, 9.911, 1.644], [1.105, 11.572, 0.293], [6.091, 3.027, 6.132], [2.453, 11.467, 3.055], [0.83, 1.084, 7.534]]}}, "run_times": ["melt and quench on the learned potential PET-MAD-S 1.6 (with VASP's single points, to correct its pressure), 6 runs (99 to 101 atoms): 5,243 to 6,402 s each on 4 vCPUs (AMD EPYC).", "r²SCAN+rVV10 relaxation in VASP, 6 runs (99 to 101 atoms): 357 to 4,277 s each on 16 vCPUs (AMD EPYC).", "r²SCAN response to a field in VASP, 4 runs (99 to 101 atoms): 990 to 1,886 s each on 16 vCPUs (AMD EPYC, Intel Xeon).", "r²SCAN response to a field in VASP (again, by damped steps, as the Born charges had missed their sum rule), 2 runs (99 atoms): 1,629 to 2,878 s each on 16 vCPUs (AMD EPYC).", "r²SCAN+rVV10 force constants in VASP, 4 runs (99 to 101 atoms): 584 to 973 s each on 16 vCPUs (AMD EPYC).", "r²SCAN+rVV10 elastic constants in VASP, 6 runs (99 to 101 atoms): 903 to 1,471 s each on 16 vCPUs (AMD EPYC, Intel Xeon).", "HSE06 levels in VASP, 4 runs (99 to 101 atoms): 200 to 238 s each on 16 vCPUs (AMD EPYC, Intel Xeon).", "r²SCAN optical spectrum in VASP, 4 runs (99 to 101 atoms): 502 to 862 s each on 16 vCPUs (AMD EPYC)."]}